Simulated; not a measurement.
{"formula": "C13H10ClNO2", "space_group": "P-1", "property": "effective masses", "method": {"name": "r²SCAN+rVV10 without spin–orbit coupling or phonons, as the bare bands' conductivity masses, averaged over each edge's carriers at 300 K", "program": "The DFT code and BoltzTraP2 26.3.1"}, "notes": ["A carrier's mass is the harmonic mean over directions.", "The distance to the next band is the least at one k-point, among the states within 0.1 eV of the edge.", "A density-of-states mass gives the effective density of states at 300 K, and can lie under the conductivity mass where a band isn't parabolic.", "Values are capped at 50 mₑ. A heavier mass is only rough, and the interpolation's noise can make it far too light.", "Coordinates of k are in the reciprocal axes of the conventional cell.", "The remaining notes are on the crystal's structure and ground state.", "In a crystal of molecules, the gap in r²SCAN+rVV10 was typically 35 to 45% narrower than by G₀W₀ in our tests."], "values": {"electron_mass_mₑ": 5.7, "electron_masses_by_direction_mₑ": {"at 19° from the normal to the ab plane": 3.1, "at 15° from a": 6.7, "at 12° from b": 17}, "electron_density_of_states_mass_mₑ": 4.9, "effective_density_of_conduction_states_at_300_K_per_cm3": 2.7e+20, "conduction_bottom_at": "zone-boundary point k = (0.5, −0.5, 0.5)", "distance_to_the_next_conduction_band_eV": 0.02, "hole_mass_mₑ": 4.5, "hole_masses_by_direction_mₑ": {"along a": 1.6, "at 8° from [01−1]": "over 50", "at 17° from [011]": "over 50"}, "hole_density_of_states_mass_mₑ": 5.5, "effective_density_of_valence_states_at_300_K_per_cm3": 3.2e+20, "valence_top_at": "zone-boundary point k = (0, 0.5, −0.5)", "distance_to_the_next_valence_band_eV": 0.04}, "structure": {"cell": {"a": 3.717, "b": 11.068, "c": 13.181, "alpha": 91.54, "beta": 90.27, "gamma": 98.1}, "sites": [["C", "2i", 0.0139, 0.0128, 0.2115], ["C", "2i", 0.0434, 0.4779, 0.7947], ["C", "2i", 0.0595, 0.9198, 0.2787], ["C", "2i", 0.0734, 0.2038, 0.7493], ["C", "2i", 0.1099, 0.4215, 0.7018], ["C", "2i", 0.1172, 0.6039, 0.8046], ["C", "2i", 0.1598, 0.0119, 0.8807], ["C", "2i", 0.2391, 0.4938, 0.6207], ["C", "2i", 0.2529, 0.2266, 0.8436], ["C", "2i", 0.2459, 0.9534, 0.3749], ["C", "2i", 0.2549, 0.6767, 0.7258], ["C", "2i", 0.2943, 0.1328, 0.9073], ["C", "2i", 0.3108, 0.6196, 0.6331], ["H", "2i", 0.0561, 0.7343, 0.3859], ["H", "2i", 0.0709, 0.5745, 0.1423], ["H", "2i", 0.12, 0.1058, 0.2339], ["H", "2i", 0.191, 0.9388, 0.9312], ["H", "2i", 0.2833, 0.4497, 0.5483], ["H", "2i", 0.3151, 0.7748, 0.7358], ["H", "2i", 0.3667, 0.3189, 0.8655], ["H", "2i", 0.4162, 0.6752, 0.5704], ["H", "2i", 0.4358, 0.1546, 0.979], ["H", "2i", 0.4994, 0.0852, 0.4559], ["O", "2i", 0.2867, 0.8784, 0.4417], ["O", "2i", 0.3708, 0.0702, 0.3881], ["N", "2i", 0.0338, 0.2956, 0.6845], ["Cl", "2i", 0.0213, 0.6722, 0.92]], "relaxed_in": "r²SCAN+rVV10", "starting_structure": "a measured one from the Crystallography Open Database"}, "ground_state": {"method": "r²SCAN+rVV10", "program": "dft", "energy_above_hull_meV_per_atom": 232, "magnetic_order": "none"}, "notes_on_the_results": {"notes": ["Holes, whose edge lies at the zone-boundary point k = (0, 0.5, −0.5): 1.56 mₑ along a, 51 at 8° from [01−1] and 190 at 17° from [011], with a harmonic mean of 4.51. Their density-of-states mass, with all bands and valleys, is 5.47 mₑ. At the edge's own wavevector, the next band lies 0.09 eV lower. Among the states within 0.1 eV of the edge, that vertical distance falls to about 0.04 eV."], "on_the_method": {"known_error": "We have no test on crystals of molecules or on bands as narrow as its electrons' and holes', whose masses depend strongly on the functional, and whose real carriers often hop as small polarons."}}, "run_times": {"this_property": ["r²SCAN+rVV10 single point with band energies, 5 runs (54 atoms, 20 k-points): from 19 s (bands at 55 k-points) to 51 s (bands at 320 k-points) on 16 vCPUs, summing to 3.0 min.", "BoltzTraP2, band interpolation and Boltzmann transport (54 atoms, 4 bands, 580 irreducible k-points): 6 s on 4 vCPUs (AMD EPYC).", "Together these used 49 vCPU-minutes."]}}